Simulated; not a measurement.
{"formula": "Ba2ThRuO6", "space_group": "C2/m", "property": "refractive index and optical absorption", "method": {"name": "r²SCAN by independent particles, moved to HSE06's gap, without excitons, local fields, phonons or spin–orbit coupling", "program": "dft", "known_error": "We have no test on magnets, and in our tests on 54 other crystals with direct gaps over 1.2 eV, it missed the refractive index measured below the gap by 3% on average."}, "notes": ["Spin–orbit coupling, which is left out, may change the gap and this spectrum.", "The onsets share the error of HSE06's gap. In our one test on a magnet of a 4d or 5d metal HSE06's gap was about 2 eV wider than the measured one, and in 44 magnetic insulators of 3d metals it missed by 0.7 eV on average.", "The remaining notes are on the crystal's structure and ground state.", "The magnetic orders were compared without spin–orbit coupling, which is strong on Ru, and can change which is lowest.", "r²SCAN can choose the wrong magnetic order, or give one to a crystal that really has none."], "caution": "Some of these results are doubtful; see the notes after them.", "values": {"refractive_index_at_long_wavelengths": 2.2, "electronic_permittivity": 4.84, "refractive_index_at_589_nm": 2.25, "refractive_index_at_589_nm_by_polarisation": {"along b": 2.2, "at 6° from c": 2.22, "nearly perpendicular to the bc plane": 2.32}, "birefringence_at_long_wavelengths": 0.033, "birefringence_at_589_nm": 0.117, "abbe_number": null, "onset_of_direct_absorption_at_1_per_μm_eV": 1.93, "onset_above_band_gap_eV": 0.1, "onset_of_direct_absorption_at_10_per_μm_eV": 3.35, "direct_absorption_at_589_nm_per_μm": 3.6, "efficiency_of_an_ideal_solar_cell_0.5_μm_thick_by_direct_absorption_percent": 18.5}, "structure": {"cell": {"a": 10.369, "b": 6.053, "c": 6.078, "beta": 125.44}, "sites": [["Ba", "4i", 0.2486, 0, 0.745], ["Th", "2a", 0, 0, 0], ["Ru", "2d", 0, 0.5, 0.5], ["O", "4i", 0.2706, 0, 0.2312], ["O", "8j", 0.0201, 0.2625, 0.2843]], "relaxed_in": "r²SCAN", "starting_structure": "a calculated one from the Alexandria database"}, "ground_state": {"method": "r²SCAN", "program": "dft", "energy_above_hull_meV_per_atom": 46, "magnetic_order": "antiferromagnetic"}, "notes_on_the_results": {"notes": ["Every transition is moved up by 1.49 eV, which makes the least direct gap 1.84 eV, as in HSE06. That is also its band gap, to within 0.02 eV.", "The transition across r²SCAN's least direct gap is forbidden or nearly so: its Kane energy 2|p|²/m is under 0.01 eV. No transition at that point up to 3.0 eV higher has a mean Kane energy of 1 eV.", "Some polarisation reaches 1 per μm at 1.92 eV, and at 2.73 eV all of them do, a spread of 0.81 eV. The first polarisation lies along b and the last along b, 0° apart. In between, the strongest absorption falls back to 1.1 per μm, at 2.70 eV.", "Up to 9 eV, the mean ε₂, smoothed by 0.1 eV, has 5 peaks, of which the lowest in energy and the most prominent are 0.67 at 2.1 eV, 3.5 at 3.4 eV, 2.8 at 5.2 eV and 6.0 at 6.9 eV.", "Light of 589 nm lies above the direct gap, so the index there is the real part of a complex one, which we haven't tested and which can change fast with the wavelength. The mean index doesn't rise from 656 nm to 486, where it is 2.38 and 2.29, so it has no Abbe number.", "Sunlight (AM1.5G) offers 18.9 mA/cm² above the band gap of 1.83 eV, of which a film 500 nm thick on a mirror, with no reflection at its front, absorbs 13.3. With only the radiative loss of a perfect absorber with that gap, a film's efficiency would be 18.5%. That is as uncertain as the absorption near the edge.", "The shift exceeds the gap that it corrects, so the strength of the absorption near the edge is uncertain. Where that absorption is strong, the index is uncertain too, even at long wavelengths. In a magnet one shift for all transitions is crude, and those within an ion's own shell, which colour many such crystals, are missing.", "HSE06 can hold up moments and open a false gap in a compound of a 4d or 5d metal that is really a metal, as many ruthenates and molybdates are.", "The remaining notes are on the crystal's structure and ground state.", "The crystal's relaxation began in space group Fm-3m with 10 atoms in the primitive cell, and didn't keep that symmetry.", "Against the structure on which the magnetic orders were first compared, the lowest one's relaxation strains the crystal by up to 1.3% and shifts atoms by up to 0.23 Å.", "Without a U, the gap in r²SCAN of a compound with moments on an open d shell can be several times too narrow."]}, "run_times": {"this_property": ["HSE06 single point with band energies (20 atoms, 24 k-points, bands at 5 k-points, spin-polarised): 51 s on 16 vCPUs (Intel Xeon).", "r²SCAN single point with independent-particle optics (20 atoms, 108 k-points, 203 bands, k·p interpolation between the k-points, spin-polarised): 2.0 min on 16 vCPUs (Intel Xeon).", "r²SCAN single point with independent-particle optics (20 atoms, 108 k-points, 1 k-point for the optics, 78 empty bands, spin-polarised): 69 s on 16 vCPUs (Intel Xeon).", "Together these used 64 vCPU-minutes."]}}